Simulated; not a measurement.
{"formula": "TlAg2InCl6", "space_group": "R3", "property": "relaxed structure and formation energy", "method": {"name": "r²SCAN+rVV10", "program": "our DFT code"}, "notes": ["The values with spin–orbit coupling rest on a further run, with no atom moved. All the others leave it out. In our tests on six compounds, our DFT code and VASP differed by 0.01 eV per atom on average in the coupling's effect on the formation energy.", "The hull is built from a list of measured and predicted phases of these elements, in the same method. Most of those were relaxed by a learned potential and then loosely by DFT, which in a few left the potential's cell as it was.", "In our tests the cohesive energies of 22 transition metals missed by 0.4 eV per atom on average, and a compound carries its elements' errors in proportion.", "Without spin–orbit coupling, which lowers free atoms of Tl, Pb, Bi and Po, the cohesive energy is too high.", "A label such as Ag1 counts that element's sites, in the structure's order.", "The formation energy is relative to hcp Tl, fcc Ag, fcc In and Cl₂ molecules.", "Our list of phases has no other structure of this formula, so none was compared.", "r²SCAN+rVV10 puts Cu's and Ag's filled d levels too high, so such a compound's gap is typically 1 to 2 eV too narrow, and can close."], "structure": {"cell": {"a": 6.854, "c": 19.068}, "sites": [["Tl", "3a", 0, 0, 0], ["Ag", "3a", 0, 0, 0.1824], ["Ag", "3a", 0, 0, 0.7113], ["In", "3a", 0, 0, 0.5227], ["Cl", "9b", 0.0138, 0.3159, 0.4499], ["Cl", "9b", 0.0833, 0.7361, 0.2717]], "relaxed_in": "r²SCAN+rVV10", "before_relaxation": {"source": "a calculated one from the Alexandria database", "space_group": "R3", "cell": {"a": 7.028, "c": 19.356}, "sites": [["Tl", "3a", 0, 0, 0], ["Ag", "3a", 0, 0, 0.1904], ["Ag", "3a", 0, 0, 0.714], ["In", "3a", 0, 0, 0.5197], ["Cl", "9b", 0.0073, 0.3127, 0.449], ["Cl", "9b", 0.0808, 0.7237, 0.2695]]}}, "values": {"formation_energy_eV_per_atom": -1.077, "energy_above_hull_meV_per_atom": 36, "cohesive_energy_eV_per_atom": 3.0, "band_gap_eV": 2.54, "gap_is_direct": false, "least_direct_gap_eV": 2.59, "density_g_per_cm3": 4.8, "volume_Å3_per_atom": 25.86, "magnetic_order": "none", "formation_energy_with_spin_orbit_eV_per_atom": -1.056, "band_gap_with_spin_orbit_eV": 2.51, "least_direct_gap_with_spin_orbit_eV": 2.56, "dimensions_of_bonding": 3, "is_polar": true, "nearest_neighbours_Å": {"In–Cl": 2.53, "Ag–Cl": 2.68, "Tl–Cl": 3.05}, "neighbours": {"Tl": "6 Cl (3 at 3.05 and 3 at 3.30 Å) [TlCl₆ octahedron, angles 80 to 106°]", "Ag1": "6 Cl (3 at 2.74 and 3 at 2.75 Å) [AgCl₆ octahedron, angles 78 to 101°]", "Ag2": "6 Cl (3 at 2.68 and 3 at 2.84 Å) [AgCl₆ octahedron, angles 75 to 103°]", "In": "6 Cl (3 at 2.53 and 3 at 2.54 Å) [InCl₆ octahedron, angles 85 to 96°]", "Cl1": "1 In at 2.53 Å, 2 Ag at 2.68 and 2.75 Å and 1 Tl at 3.30 Å", "Cl2": "1 In at 2.54 Å, 2 Ag at 2.74 and 2.84 Å and 1 Tl at 3.05 Å"}, "shortest_distances_of_other_pairs_Å": {"Tl–Ag": 3.48, "Ag–In": 3.6}, "lowest_mixture_of_other_formulas": [{"formula": "Tl2AgInCl6", "space_group": "P2_1/c", "share_of_atoms": 0.5, "formation_energy_eV_per_atom": -1.236, "structure_is_from": "Alexandria"}, {"formula": "AgCl", "space_group": "Fm-3m", "share_of_atoms": 0.3, "formation_energy_eV_per_atom": -0.673, "structure_is_from": "the Materials Project"}, {"formula": "InCl3", "space_group": "C2/m", "share_of_atoms": 0.2, "formation_energy_eV_per_atom": -1.461, "structure_is_by_analogy": true}], "energy_above_that_mixture_meV_per_atom": 36}, "notes_on_the_results": {"notes": ["DFT reaches this structure both by itself and after a learned potential has taken the relaxation's first steps. No distortion of lower symmetry was looked for, except any that an order of spins or orbitals brings, so the crystal may be unstable against one.", "Through its 6 Cl, Tl shares a face with 1 Ag, edges with 3 Ag, and corners with 3 Ag and 6 In. Through its 6 Cl, Ag1 shares a face with 1 Tl, edges with 3 In, and corners with 3 Tl and 6 Ag (Ag–Cl–Ag 122 to 153°). Through its 6 Cl, Ag2 shares a face with 1 In, edges with 3 Tl, and corners with 6 Ag (Ag–Cl–Ag 122 to 153°) and 3 In. Through its 6 Cl, In shares a face with 1 Ag, edges with 3 Ag, and corners with 6 Tl and 3 Ag.", "No moments survive from a start with parallel spins.", "The band gap is indirect, from the zone-boundary point k = (0, 0.5, 1) to Γ. The least direct gap lies at a point near k = (0, 0, 0.17). Here k is in the reciprocal axes of the conventional cell."], "on_the_method": {"known_error": "On compounds with a large volume per atom in our tests, it missed measured formation enthalpies by 0.06 eV per atom and volumes by 1.7% on average. Its competing phases and elements may have used any of our builds. Put on one zero, their energies agreed within 0.13 meV per atom in nine of ten, but about one magnetic run in fifty ended in another state."}}, "run_times": {"relaxation_and_ground_state": ["The learned potential PET-MAD, first guess at the structure, which DFT may not use (10 atoms): 11 s on 4 vCPUs (AMD EPYC).", "Our DFT code, r²SCAN+rVV10 single point, 3 runs (10 atoms): from 7 s (25 k-points) to 30 s (50 k-points, spin-polarised) on 4 vCPUs (Intel Xeon), summing to 55 s.", "Our DFT code, r²SCAN+rVV10 relaxation, 2 runs (10 atoms): 7 s (50 k-points, 8 steps) and 8 s (196 k-points, 2 steps) on 16 vCPUs.", "Our DFT code, r²SCAN+rVV10 relaxation (10 atoms, 25 k-points, 5 steps): 13 s on 4 vCPUs (Intel Xeon).", "Our DFT code, r²SCAN+rVV10 single point with band energies, 3 runs (10 atoms, 50 k-points): from 12 s (bands at 10 k-points) to 22 s (bands at 7 k-points) on 4 vCPUs (Intel Xeon), summing to 54 s.", "Our DFT code, r²SCAN+rVV10+SOC single point with band energies (10 atoms, 25 k-points, bands at 10 k-points): 6 s on 16 vCPUs (AMD EPYC).", "Together these used 14 vCPU-minutes."]}}